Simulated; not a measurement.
{"formula": "NaLuS2", "space_group": "R-3m", "property": "the gap in a hybrid that is tuned to an exact condition in this crystal", "method": {"name": "an optimally tuned hybrid, starting from the crystal as relaxed in r²SCAN", "program": "Our DFT code; Quantum ESPRESSO 7.5 and the patched development version 8.0dev_s227 for the tuning; Wannier90 4.0.3", "run_in": "an optimally tuned hybrid with spin–orbit coupling", "in_general": "It is a PBE-based variant of Wing et al.'s hybrid (arXiv:2012.03278). Exact exchange has a share 1/ε∞ at long range. At short range it is tuned until removing an electron from a valence Wannier function costs its level's depth. Elements beyond Ni bring spin–orbit coupling. On 16 simple solids' measured cells, ours missed measured gaps by 0.13 eV on average, 0.4 at worst, allowing for omitted zero-point motion. Quantum ESPRESSO gives the energies, Wannier90 the function, pydefect the images' term and our DFT code the bands. Our own scripts find the share and the function's level and spread, and take spin–orbit coupling and off-mesh edges from a simpler hybrid.", "caveats": ["With r²SCAN's permittivity in place of a hybrid's, this version's gaps lay 0.1 eV under the published method's on average in 16 solids, and 0.3 eV under at most."]}, "notes": ["The share at short range was tuned on a Wannier function of the topmost isolated valence bands (6 per formula unit), the one whose mean level was highest in a first trial. Its centre is at S, and its spread is 2.17 Å².", "None of the solids behind this hybrid's stated error has an element beyond Ba, so its error here may be larger."], "values": {"band_gap_by_the_optimally_tuned_hybrid_in_eV": 4.0, "excess_of_the_least_direct_gap_over_the_band_gap_by_the_optimally_tuned_hybrid_in_eV": 1.1, "tuned_share_of_exact_exchange_at_short_range_in_%": 34.8, "spread_of_the_Wannier_function_that_it's_tuned_on_in_Å²": 2.17}, "structure": {"cell": {"a": 3.886, "c": 19.825}, "sites": [["Na", "3a", 0, 0, 0], ["Lu", "3b", 0, 0, 0.5], ["S", "6c", 0, 0, 0.2414]], "relaxed_in": "r²SCAN", "starting_structure": "a measured one from the Crystallography Open Database"}, "notes_on_the_results": {"notes": ["The crystal as relaxed in r²SCAN was calculated, with no atom moved, in a hybrid based on PBE whose share of exact exchange changes smoothly with the distance between electrons, from one value to another, and is half-way at 1.3 Å. That distance, set by a range parameter of 0.2 per bohr, is held fixed. Quantum ESPRESSO and Wannier90 tuned the share, and our DFT code gave the bands. In the tuning alone, Lu's filled 4f shell was held in the core.", "At long range the share is 20.7%, the inverse of the electronic permittivity, which by perturbation theory in r²SCAN is 4.84, the mean of the principal values 4.03, 5.24 and 5.24.", "In exact theory, taking an electron out of the highest filled level costs just that level's depth. A solid's bands are too spread out to show whether a hybrid obeys this, so it is asked of the function. In a cell of 44 atoms, with 0.44 eV added for the hole's periodic images, taking the electron out cost 0.14 eV more than the depth at a share of 28%, and 0.02 eV more than the depth at a share of 34%. A straight line through those gives the tuned share, 34.8%. An error of a tenth in the images' term would move that by 2.2 points.", "Band gap in the tuned hybrid, with spin–orbit coupling: 4.00 eV, indirect, from Γ to the zone-boundary point k = (0, 0.5, 1). The least direct gap is 5.10 eV, at the zone-boundary point k = (0, 0.5, 1). Without the coupling the band gap is 4.07 eV. Here k is in the reciprocal axes of the conventional cell."]}, "run_times": {"this_calculation": ["Our DFT code, r²SCAN DFPT permittivity and Born charges with their ground state (4 atoms, 108 k-points, further k-points of its own for the field's response): 9 s on 4 vCPUs (AMD EPYC).", "pydefect, image-charge correction: 2 s on 4 vCPUs (AMD EPYC).", "Our DFT code, PBE-based global hybrid single point with band energies (4 atoms, 108 k-points, bands at 2 k-points): 19 s on 16 vCPUs (Intel Xeon).", "Our DFT code, range-separated hybrid single point (4 atoms, 108 k-points): 7 s on 16 vCPUs (AMD EPYC).", "Our DFT code, r²SCAN+SOC single point with band energies (4 atoms, 64 k-points, with a search for the band edges over many further k-points): 6 s on 4 vCPUs (AMD EPYC).", "Our DFT code, PBE-based global hybrid+SOC single point (4 atoms, 108 k-points): 28 s on 16 vCPUs (AMD EPYC)."]}}